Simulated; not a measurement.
{"formula": "FrFe2S3", "space_group": "Cmcm", "property": "magnetocrystalline anisotropy and orbital moments", "method": {"name": "r²SCAN with spin–orbit coupling, by second variation with a local stand-in for r²SCAN's exchange–correlation kernel in the spins' response", "program": "dft", "known_error": "On insulators with first-row d³ or high-spin d⁵ ions in our tests, it missed the measured anisotropy by up to 0.35 meV per magnetic atom."}, "notes": ["Orbital moments are means over a site's atoms, within atomic spheres, in second variation, and positive where parallel to the atom's spin.", "The finest k-mesh has 144 points, with 324 empty bands and a smearing of 0.05 eV.", "The anisotropy is for 0 K, and includes the dipolar energy. We haven't tested the orbital moments against measurements.", "The remaining notes are on the crystal's structure and ground state.", "Nearly all the compounds of Fr from which the hull is built are copies of like elements' compounds, so a missing competing phase is likelier than usual.", "Without a U, the gap in r²SCAN+rVV10 of a compound with moments on an open d shell can be several times too narrow.", "r²SCAN+rVV10 can choose the wrong magnetic order, or give one to a crystal that really has none."], "caution": "Some of these results are doubtful; see the notes after them.", "structure": {"cell": {"a": 9.602, "b": 11.645, "c": 5.515}, "sites": [["Fr", "4c", 0, 0.1645, 0.25], ["Fe", "8e", 0.3617, 0, 0], ["S", "4c", 0, 0.6122, 0.25], ["S", "8g", 0.2373, 0.8934, 0.25]], "relaxed_in": "r²SCAN+rVV10", "starting_structure": "a guess, made by putting other elements into another crystal's structure, with its cell estimated from like compounds, by learned potentials and a fit to DFT's volumes"}, "values": {"anisotropy_constant_MJ_per_m3": 0.025, "anisotropy_energy_meV_per_magnetic_atom": 0.012, "easy_axis": "[1 0.54 0]", "hard_axis": "c", "direction_is_clear_of_the_known_error": false, "orbital_moments_μB": {"spins along [1 0.54 0]": {"Fe": 0.033}, "spins along [−0.79 1 0]": {"Fe": 0.033}}}, "ground_state": {"method": "r²SCAN+rVV10", "program": "dft", "energy_above_hull_meV_per_atom": 0, "magnetic_order": "antiferromagnetic"}, "notes_on_the_results": {"notes": ["In the calculated order, spins are parallel out to 2.66 Å, and opposed in all of the Fe–Fe pairs at 2.76 Å and in all at 3.83 Å. The real crystal's pattern can be another.", "Spin–orbit coupling is added to the collinear state by second variation. In r²SCAN the spin moments within atomic spheres are Fe ±3.09 μB. Without spin–orbit coupling, and on a rough k-mesh, the gap is about 1.4 eV.", "The easiest direction comes out as [1 0.54 0]. Spins along [−0.79 1 0] cost 0.0121 meV per magnetic atom more, and along c, the hardest, 0.0627. The barrier between the first two is K = 0.0251 MJ/m³, to within about 0.0002 from the k-points and their smearing. K is less than semilocal functionals usually miss by in an insulator, so which direction is easier isn't settled. The order has less symmetry than the crystal, and this is for the domain whose spins are reversed by the shortest step along [1 −1 0] and kept by that along [110].", "In meV per magnetic atom, the energy along [−0.79 1 0] less that along [1 0.54 0] is made of −0.0029 from spin–orbit coupling in second variation and +0.0150 from the dipolar fields of every atom's moment, an anion's too (without a sample's shape). Half the change in each element's spin–orbit energy is Fr +0.0196, Fe −0.0259, S +0.0035. That splits what two elements cause together equally between them, and would add up to the first part if second order were exact.", "The elements' parts nearly cancel, so second variation may be far off a self-consistent result."]}, "run_times": {"this_property": ["r²SCAN single point with force-theorem magnetic anisotropy, 2 runs (24 atoms, 18 k-points, spin-polarised): 2.9 min and 12 min (144-point k-mesh for the non-self-consistent bands) on 16 vCPUs (Intel Xeon).", "pymatgen, Ewald sums of magnetic dipoles: 1 s on 4 vCPUs (AMD EPYC).", "Together these used 3.9 vCPU-hours."]}}